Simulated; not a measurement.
{"formula": "Pd8Cu2Bi", "space_group": "C2/m", "property": "electric field gradients and quadrupole couplings", "method": {"name": "r²SCAN", "program": "our DFT code", "known_error": "In our tests on 74 crystals, 83 quadrupole couplings of various elements lay typically 10% from the measured ones, and within 25% four times in five, though small ones can be far off."}, "notes": ["The gradients are for atoms at rest. Vzz is the tensor's principal value of largest size. A coupling is the size of eQVzz/h, for the isotope's tabulated quadrupole moment Q (Stone, IAEA, INDC(NDS)-0833, 2021, and for Bi arXiv:2503.19488). A site's number counts its element's sites in the structure's order. The gradients are calculated with harder PAW data than usual, which can change the gradients at elements other than Bi by about a tenth.", "Spin–orbit coupling is left out, which can move the gradients at and beside Bi. In our tests it moved some heavy elements' by next to nothing, and Bi's in Bi₂Se₃ by over half."], "caution": "Some of these results are doubtful; see the notes after them.", "values": {"sites": {"Pd1": {"Vzz_1e21_V_per_m2": 3.47, "asymmetry": 0.42, "isotope": "105Pd", "quadrupole_coupling_size_MHz": 55.3, "highest_NQR_line_MHz": 16.1}, "Pd2": {"Vzz_1e21_V_per_m2": 4.02, "asymmetry": 0.25, "isotope": "105Pd", "quadrupole_coupling_size_MHz": 64.2, "highest_NQR_line_MHz": 19.0}, "Pd3": {"Vzz_1e21_V_per_m2": -4.67, "asymmetry": 0.38, "isotope": "105Pd", "quadrupole_coupling_size_MHz": 74.5, "highest_NQR_line_MHz": 21.8}, "Pd4": {"Vzz_1e21_V_per_m2": -5.06, "asymmetry": 0.27, "isotope": "105Pd", "quadrupole_coupling_size_MHz": 80.8, "highest_NQR_line_MHz": 23.9}, "Cu": {"Vzz_1e21_V_per_m2": -0.72, "asymmetry": 0.3, "isotope": "63Cu", "quadrupole_coupling_size_MHz": 3.83, "highest_NQR_line_MHz": 1.94}, "Bi": {"Vzz_1e21_V_per_m2": -14.5, "asymmetry": 0.64, "Vzz_axis": "at 20° to its shortest bond (to Pd)", "isotope": "209Bi", "quadrupole_coupling_size_MHz": 148, "highest_NQR_line_MHz": 23.8}}}, "structure": {"cell": {"a": 13.946, "b": 4.028, "c": 6.159, "beta": 105.71}, "sites": [["Pd", "4i", 0.0994, 0, 0.468], ["Pd", "4i", 0.1842, 0, 0.9201], ["Pd", "4i", 0.3521, 0, 0.7915], ["Pd", "4i", 0.4519, 0, 0.2749], ["Cu", "4i", 0.2736, 0, 0.3596], ["Bi", "2a", 0, 0, 0]], "relaxed_in": "r²SCAN", "starting_structure": "a calculated one from the Alexandria database"}, "ground_state": {"method": "r²SCAN", "program": "our DFT code", "energy_above_hull_meV_per_atom": 22, "magnetic_order": "none"}, "notes_on_the_results": {"notes": ["By Löwdin's projections, Bi's p orbital along the axis of Vzz holds 1.04 electrons, and the two across it 1.00 each on average. These counts move charge from anions to cations, so they compare only between sites with like neighbours, and to about 0.03 electron. In our tests an imbalance of under 0.2 electron followed the gradient poorly.", "The gradient at Pd1, Pd2, Pd3 and Pd4 is what is left of large parts that cancel. In our repeats of gradients over 0.3 × 10²¹ V/m² that passed our other checks, our DFT code's and VASP's sizes differed by over a quarter at 3 of 36 sites of Pd and 12 of 55 of Pt.", "At Pd1, Pd2, Pd3, Pd4 and Cu, a coarser mesh of k-points may change the gradient by up to a quarter, or by 0.04 × 10²¹ V/m² where it is small."]}, "run_times": {"this_property": ["Our DFT code, r²SCAN single point with electric field gradients, 2 runs (11 atoms, 800 eV cutoff): 59 s (576 k-points) and 1.7 min (1,280 k-points) on 16 vCPUs (AMD EPYC).", "Our DFT code, r²SCAN single point (11 atoms, 576 k-points): 33 s on 16 vCPUs (AMD EPYC).", "Together these used 52 vCPU-minutes."]}}